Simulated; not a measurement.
{"material": "TaSi₂ on AlAs(110)", "family": "semiconductors under one contact", "design": {"semiconductor": "AlAs", "face": "(110)", "contact": "TaSi2"}, "name": "TaSi₂ on AlAs(110)", "semiconductor": "AlAs", "semiconductor_face": "(110)", "contact": "TaSi2", "contact_structure": "CrSi₂ type", "contact_space_group": "P6_222", "spin": "none, so any magnetic order is left out", "terminating_element": null, "segregated_element": null, "method": "Periodic cells of alternating semiconductor and contact, each with two interfaces and its own orientation of the contact, which takes the strain. The learned potential PET-MAD chose each cell's endings and arrangement. Our DFT code then relaxed all but the semiconductor's middle in r²SCAN (PAW, 480 eV). A barrier joins r²SCAN's Fermi level to the bulk's HSE06 band edges through the electrostatic potential in that middle, with spin–orbit coupling in the valence edge. It and the interface energy are means of the cell's two interfaces. The interface energy is against the bulk semiconductor and the strained contact, whose strain energy is the learned potential's, at the chemical potentials given, which are in the middle of any range that is left free, and against the pure element for any added atoms. That with no reservoir has each cell at the potentials that favour it least, of those that the two crystals allow. A relaxation has settled once its forces are under 0.12 eV/Å and the next step promises under 0.03 eV, or once they are under 0.35 eV/Å and two steps have gained under 0.03 eV.", "check_against_measurements": {"summary": "The calculated electron barriers were compared with 84 published values, for cleanly laid metals and a few silicides on 16 semiconductors, and their difference between two semiconductors under one contact was 0.42 eV off (root mean square), or 0.38 eV without two partly finished cases. Diamond, SiC, GaN and ZnO were then set aside, as their barriers had been 0.6 to 1.2 eV off in separate checks of changing the contact, and on the other eleven it was 0.30 eV off, against 0.58 eV for predicting none, with barriers that were 0.16 eV too low on average, and nearly 0.4 eV on ZnS, ZnTe and CdTe. The difference between two contacts on one III–V crystal was worse than predicting none, and so was that between two nitrides or other such compounds on Si or Ge. On Ge, counting a later comparison, six of the seven contacts that were calculated under 0.35 eV measure 0.49 to 0.60. The ordered alloys, InAs, GaSb, AlSb, AlP, BP, BAs, BeTe, CdSe, the polar faces of CdS, compound contacts on any of these but Si and Ge, hole barriers, interface energies and the effect of changing the face are unchecked.", "properties": {"electron barrier": {"bar": "missed, with an error in a change of 0.42 eV, against a bar of 0.40 and 1.50 for predicting no change, once two partly finished cases are counted", "least_change_taken_as_resolved": "0.45 eV"}}, "failed": {"a barrier's change between two contacts on one III–V crystal": "an error in a change of 0.22 eV, against a bar of 0.40 and 0.17 for predicting no change", "a barrier's change between two nitrides or other such compounds on Si or Ge": "an error in a change of 0.36 eV, against a bar of 0.40 and 0.26 for predicting no change"}}, "notes": ["with one cell, the barrier is that of the arrangement found, and another search could give a different one", "arsenic's chemical potential is against its layers as r²SCAN relaxed them, which lie much further apart than in grey arsenic", "every interface is clean and at 0 K; the search lets the outer 3 to 4 Å of each crystal mix, which for a reactive metal can take up most or all of the contact, as that may be only 11 Å thick", "the search is short and can miss the lowest arrangement, and the barriers have no image lowering or band bending", "the k-mesh is shifted to leave out the zone's centre, so states at a band's very edge aren't sampled; a negative barrier means that the Fermi level lies in the band, and its size is rough", "VASP supplied the band edges' small steps from the k-mesh to the true extrema, and the spin–orbit shift"], "electron_barrier_eV": 0.9, "hole_barrier_eV": 1.1, "hse06_band_gap_eV": 1.99, "interface_energy_J_per_m2": 1.69, "interface_energy_with_no_reservoir_J_per_m2": 1.87, "values_are": "means over the cells", "cells_without_a_result": 0, "barrier_standard_error_eV": 0.14, "barrier_standard_error_is": "from the 0.14 eV by which such a contact's cells usually scatter", "chemical_potentials_against_the_elements_eV": {"Al": -0.63, "As": -0.63, "Ta": -0.69, "Si": -0.35}, "cells": [{"contact_face": "(10-10)", "contact_strains_percent": [-0.0, -3.0], "area_angstrom2": 91.1, "formula": "Al60As60Si60Ta33", "electron_barrier_eV": 0.9, "hole_barrier_eV": 1.1, "interface_energy_J_per_m2": 1.69, "rough_electron_barriers_at_the_semiconductors_upper_and_lower_faces_from_the_field_in_its_middle_eV": [0.98, 0.82], "k_mesh": [4, 2, 1], "largest_force_eV_per_angstrom": 0.055, "relaxation_settled": true, "thickest_mixed_layer_angstrom": 0.0, "contact_atoms": 93, "contact_atoms_over_3.6_angstrom_from_the_semiconductors": 62, "structure_from_the_learned_potential": {"lattice_angstrom": [[8.028, 0.0, 0.0], [0.0, 11.353, 0.0], [-2.532, 3.824, 44.773]], "species": ["Ta", "Ta", "Ta", "Si", "Si", "Si", "Si", "Si", "Si", "Si", "Si", "Si", "Ta", "Ta", "Ta", "Ta", "Ta", "Ta", "Si", "Si", "Si", "Si", "As", "As", "Al", "Al", "As", "Al", "As", "Al", "Al", "Al", "Al", "As", "As", "As", "Al", "As", "As", "As", "Al", "As", "Al", "As", "Al", "Al", "Al", "Al", "Al", "Al", "As", "As", "As", "As", "Al", "As", "Al", "As", "Al", "As", "Al", "As", "Al", "As", "Al", "As", "Al", "As", "Al", "As", "Al", "As", "Al", "As", "Al", "As", "Al", "As", "Al", "As", "Al", "As", "Al", "As", "Al", "As", "Al", "As", "Al", "As", "Al", "As", "Al", "As", "Al", "As", "Al", "As", "Al", "As", "Al", "As", "Al", "As", "Al", "As", "Al", "As", "Al", "As", "As", "As", "As", "As", "Al", "Al", "Al", "Al", "Al", "Al", "As", "As", "Al", "Al", "As", "As", "As", "As", "Al", "Al", "As", "Al", "Al", "As", "Al", "Al", "As", "As", "As", "Al", "As", "Al", "Si", "Si", "Ta", "Ta", "Ta", "Ta", "Ta", "Ta", "Si", "Si", "Si", "Si", "Si", "Si", "Si", "Si", "Si", "Ta", "Ta", "Ta", "Si", "Si", "Si", "Si", "Si", "Si", "Si", "Si", "Si", "Ta", "Ta", "Ta", "Ta", "Ta", "Ta", "Si", "Si", "Si", "Si", "Si", "Si", "Si", "Si", "Si", "Ta", "Ta", "Ta", "Si", "Si", "Si", "Si", "Si", "Si", "Si", "Si", "Si", "Ta", "Ta", "Ta", "Ta", "Ta", "Ta", "Si", "Si", "Si", "Si", "Si", "Si", "Si", "Si", "Si"], "cartesian_positions_angstrom": [[3.783, 2.688, -18.384], [1.103, 6.493, -18.384], [6.478, 10.259, -18.308], [5.379, 7.984, -17.714], [2.179, 8.722, -17.708], [0.013, 4.264, -17.637], [4.889, 4.916, -17.651], [2.744, 0.448, -17.57], [7.546, 1.134, -17.478], [2.459, 4.634, -17.253], [7.807, 8.368, -17.074], [5.107, 0.758, -16.929], [6.636, 6.148, -16.279], [4.012, 9.776, -16.261], [1.399, 2.466, -16.26], [3.561, 6.821, -16.247], [0.972, 10.559, -16.209], [6.244, 3.043, -16.201], [3.812, 2.812, -15.728], [6.514, 10.024, -15.593], [1.01, 6.634, -15.592], [2.416, 4.71, -14.895], [2.072, 8.611, -14.632], [5.58, 7.878, -14.571], [7.972, 4.413, -14.516], [4.889, 4.886, -14.468], [1.927, 1.106, -14.065], [4.19, 11.373, -14.057], [6.092, 1.61, -13.892], [7.808, 11.298, -13.766], [2.017, 8.716, -12.104], [5.854, 8.53, -12.087], [2.023, 2.743, -12.081], [4.101, 4.21, -12.121], [0.051, 4.204, -12.05], [4.012, 10.087, -11.945], [6.085, 2.82, -11.821], [7.902, 9.852, -11.87], [2.04, 7.124, -10.184], [6.001, 7.054, -10.129], [0.036, 5.714, -10.115], [2.008, 1.413, -10.012], [4.006, 5.648, -10.108], [6.037, 1.393, -9.881], [8.025, 11.337, -9.927], [4.018, 11.384, -9.911], [2.022, 8.471, -8.065], [6.024, 8.475, -8.061], [1.992, 2.855, -8.021], [6.026, 2.896, -7.974], [0.009, 4.31, -8.067], [3.995, 4.278, -8.055], [4.02, 9.89, -7.994], [0.015, 9.878, -7.986], [0.0, 0.0, -6.021], [6.021, 7.095, -6.021], [0.0, 5.676, -6.021], [6.021, 1.419, -6.021], [4.014, 0.0, -6.021], [2.007, 7.095, -6.021], [4.014, 5.676, -6.021], [2.007, 1.419, -6.021], [2.007, 2.838, -4.014], [0.0, 9.934, -4.014], [2.007, 8.514, -4.014], [0.0, 4.257, -4.014], [6.021, 2.838, -4.014], [4.014, 9.934, -4.014], [6.021, 8.514, -4.014], [4.014, 4.257, -4.014], [4.014, 5.676, -2.007], [2.007, 1.419, -2.007], [4.014, 0.0, -2.007], [2.007, 7.095, -2.007], [8.028, 5.676, -2.007], [6.021, 1.419, -2.007], [8.028, 0.0, -2.007], [6.021, 7.095, -2.007], [6.021, 8.514, 0.0], [4.014, 4.257, 0.0], [6.021, 2.838, 0.0], [4.014, 9.934, 0.0], [2.007, 8.514, 0.0], [0.0, 4.257, 0.0], [2.007, 2.838, 0.0], [0.0, 9.934, 0.0], [0.0, 0.0, 2.007], [6.021, 7.095, 2.007], [0.0, 5.676, 2.007], [6.021, 1.419, 2.007], [4.014, 0.0, 2.007], [2.007, 7.095, 2.007], [4.014, 5.676, 2.007], [2.007, 1.419, 2.007], [2.007, 2.838, 4.014], [0.0, 9.934, 4.014], [2.007, 8.514, 4.014], [0.0, 4.257, 4.014], [6.021, 2.838, 4.014], [4.014, 9.934, 4.014], [6.021, 8.514, 4.014], [4.014, 4.257, 4.014], [4.014, 5.676, 6.021], [2.007, 1.419, 6.021], [4.014, 0.0, 6.021], [2.007, 7.095, 6.021], [0.0, 5.676, 6.021], [6.021, 1.419, 6.021], [0.0, 0.0, 6.021], [6.021, 7.095, 6.021], [0.005, 4.206, 7.974], [4.022, 4.208, 8.007], [4.013, 9.986, 8.057], [8.008, 9.963, 8.068], [2.007, 8.572, 7.988], [6.001, 8.55, 8.004], [2.01, 2.791, 8.06], [6.028, 2.788, 8.069], [0.006, 5.744, 9.848], [3.997, 5.684, 9.948], [2.023, 7.107, 9.927], [6.014, 7.098, 9.973], [4.034, 11.355, 10.123], [8.01, 11.294, 10.162], [1.978, 1.356, 10.116], [6.033, 1.422, 10.176], [7.991, 4.406, 11.832], [3.868, 4.243, 11.925], [2.06, 8.436, 11.961], [1.85, 2.894, 12.012], [4.071, 9.86, 12.07], [5.995, 3.055, 12.044], [6.036, 8.418, 12.034], [0.069, 9.846, 12.184], [7.932, 5.693, 13.911], [3.626, 5.518, 13.976], [5.776, 6.857, 13.993], [1.873, 7.19, 14.055], [1.566, 2.404, 14.476], [4.106, 10.222, 14.539], [6.274, 2.795, 14.531], [0.888, 10.417, 14.564], [3.963, 2.69, 15.462], [6.529, 10.387, 15.471], [5.182, 4.89, 16.112], [7.749, 1.194, 16.143], [0.101, 4.133, 16.158], [2.448, 8.708, 16.167], [5.416, 8.19, 16.16], [2.713, 0.556, 16.187], [7.963, 8.442, 16.714], [2.588, 4.692, 16.745], [5.24, 0.805, 16.82], [6.905, 6.269, 17.373], [3.729, 6.757, 17.424], [1.041, 10.539, 17.521], [4.112, 10.083, 17.538], [6.402, 2.972, 17.593], [1.449, 2.45, 17.61], [3.932, 2.743, 18.183], [6.597, 10.294, 18.211], [1.274, 6.52, 18.204], [2.35, 8.764, 18.847], [5.046, 5.005, 18.783], [7.689, 1.173, 18.868], [5.527, 8.033, 18.823], [0.172, 4.272, 18.837], [2.829, 0.489, 18.854], [5.258, 0.844, 19.477], [7.944, 8.403, 19.451], [2.618, 4.62, 19.446], [4.147, 9.976, 20.261], [6.825, 6.187, 20.24], [1.468, 2.41, 20.272], [1.034, 10.612, 20.27], [3.724, 6.832, 20.239], [6.395, 3.053, 20.269], [6.601, 10.295, 21.003], [1.258, 6.507, 20.984], [3.931, 2.733, 21.0], [2.788, 0.56, 21.67], [5.465, 8.123, 21.665], [0.119, 4.347, 21.671], [2.399, 8.671, 21.668], [5.076, 4.899, 21.672], [7.747, 1.112, 21.676], [5.267, 0.842, 22.316], [7.945, 8.402, 22.303], [2.597, 4.622, 22.317], [1.006, 10.655, 22.96], [3.686, 6.861, 22.961], [6.361, 3.093, 22.974], [4.178, 9.943, 22.961], [6.855, 6.154, 22.96], [1.508, 2.381, 22.974], [3.935, 2.736, 23.64], [6.602, 10.303, 23.618], [1.266, 6.506, 23.622], [2.802, 0.514, 24.376], [5.466, 8.077, 24.386], [0.137, 4.303, 24.404], [7.733, 1.169, 24.381], [2.385, 8.719, 24.381], [5.068, 4.942, 24.407], [5.263, 0.86, 25.138], [7.932, 8.396, 25.042], [2.61, 4.607, 25.186], [1.457, 2.449, 25.817], [4.121, 10.023, 25.786], [6.783, 6.232, 25.825], [1.058, 10.565, 25.781], [3.752, 6.766, 25.838], [6.423, 3.034, 25.841]]}, "structure_relaxed_in_r2scan": {"lattice_angstrom": [[8.028, 0.0, 0.0], [0.0, 11.353, 0.0], [-2.557, 3.811, 44.848]], "species": ["Ta", "Ta", "Ta", "Si", "Si", "Si", "Si", "Si", "Si", "Si", "Si", "Si", "Ta", "Ta", "Ta", "Ta", "Ta", "Ta", "Si", "Si", "Si", "Si", "As", "As", "Al", "Al", "As", "Al", "As", "Al", "Al", "Al", "Al", "As", "As", "As", "Al", "As", "As", "As", "Al", "As", "Al", "As", "Al", "Al", "Al", "Al", "Al", "Al", "As", "As", "As", "As", "Al", "As", "Al", "As", "Al", "As", "Al", "As", "Al", "As", "Al", "As", "Al", "As", "Al", "As", "Al", "As", "Al", "As", "Al", "As", "Al", "As", "Al", "As", "Al", "As", "Al", "As", "Al", "As", "Al", "As", "Al", "As", "Al", "As", "Al", "As", "Al", "As", "Al", "As", "Al", "As", "Al", "As", "Al", "As", "Al", "As", "Al", "As", "Al", "As", "As", "As", "As", "As", "Al", "Al", "Al", "Al", "Al", "Al", "As", "As", "Al", "Al", "As", "As", "As", "As", "Al", "Al", "As", "Al", "Al", "As", "Al", "Al", "As", "As", "As", "Al", "As", "Al", "Si", "Si", "Ta", "Ta", "Ta", "Ta", "Ta", "Ta", "Si", "Si", "Si", "Si", "Si", "Si", "Si", "Si", "Si", "Ta", "Ta", "Ta", "Si", "Si", "Si", "Si", "Si", "Si", "Si", "Si", "Si", "Ta", "Ta", "Ta", "Ta", "Ta", "Ta", "Si", "Si", "Si", "Si", "Si", "Si", "Si", "Si", "Si", "Ta", "Ta", "Ta", "Si", "Si", "Si", "Si", "Si", "Si", "Si", "Si", "Si", "Ta", "Ta", "Ta", "Ta", "Ta", "Ta", "Si", "Si", "Si", "Si", "Si", "Si", "Si", "Si", "Si"], "cartesian_positions_angstrom": [[3.814, 2.698, -18.409], [1.135, 6.495, -18.412], [6.503, 10.274, -18.362], [5.408, 8.001, -17.716], [2.204, 8.73, -17.702], [0.038, 4.254, -17.654], [4.904, 4.934, -17.677], [2.784, 0.444, -17.577], [7.57, 1.153, -17.502], [2.488, 4.636, -17.266], [7.833, 8.372, -17.092], [5.136, 0.768, -16.997], [6.656, 6.131, -16.295], [4.043, 9.784, -16.272], [1.43, 2.463, -16.245], [3.618, 6.825, -16.248], [0.988, 10.594, -16.218], [6.267, 3.065, -16.23], [3.847, 2.801, -15.73], [6.535, 10.037, -15.638], [1.045, 6.635, -15.605], [2.448, 4.727, -14.906], [2.07, 8.647, -14.664], [5.605, 7.912, -14.613], [8.035, 4.395, -14.506], [4.891, 4.89, -14.479], [1.837, 1.109, -14.015], [4.09, 11.346, -14.047], [5.982, 1.617, -13.88], [7.727, 11.302, -13.747], [1.995, 8.711, -12.122], [5.851, 8.531, -12.122], [2.015, 2.731, -12.052], [4.079, 4.206, -12.12], [0.055, 4.205, -12.042], [3.996, 10.07, -11.93], [6.074, 2.829, -11.811], [7.884, 9.852, -11.845], [2.028, 7.13, -10.183], [5.99, 7.055, -10.146], [0.026, 5.717, -10.12], [2.0, 1.403, -9.989], [3.994, 5.647, -10.12], [6.029, 1.392, -9.875], [8.014, 11.336, -9.917], [4.013, 11.374, -9.906], [2.015, 8.469, -8.07], [6.016, 8.467, -8.073], [1.989, 2.863, -8.016], [6.021, 2.898, -7.976], [0.003, 4.315, -8.068], [3.992, 4.285, -8.055], [4.014, 9.886, -7.984], [0.006, 9.874, -7.978], [0.0, 0.0, -6.021], [6.021, 7.095, -6.021], [0.0, 5.676, -6.021], [6.021, 1.419, -6.021], [4.014, 0.0, -6.021], [2.007, 7.095, -6.021], [4.014, 5.676, -6.021], [2.007, 1.419, -6.021], [2.007, 2.838, -4.014], [0.0, 9.934, -4.014], [2.007, 8.514, -4.014], [0.0, 4.257, -4.014], [6.021, 2.838, -4.014], [4.014, 9.934, -4.014], [6.021, 8.514, -4.014], [4.014, 4.257, -4.014], [4.014, 5.676, -2.007], [2.007, 1.419, -2.007], [4.014, 0.0, -2.007], [2.007, 7.095, -2.007], [8.028, 5.676, -2.007], [6.021, 1.419, -2.007], [8.028, 0.0, -2.007], [6.021, 7.095, -2.007], [6.021, 8.514, 0.0], [4.014, 4.257, 0.0], [6.021, 2.838, 0.0], [4.014, 9.934, 0.0], [2.007, 8.514, 0.0], [0.0, 4.257, 0.0], [2.007, 2.838, 0.0], [0.0, 9.934, 0.0], [0.0, 0.0, 2.007], [6.021, 7.095, 2.007], [0.0, 5.676, 2.007], [6.021, 1.419, 2.007], [4.014, 0.0, 2.007], [2.007, 7.095, 2.007], [4.014, 5.676, 2.007], [2.007, 1.419, 2.007], [2.007, 2.838, 4.014], [0.0, 9.934, 4.014], [2.007, 8.514, 4.014], [0.0, 4.257, 4.014], [6.021, 2.838, 4.014], [4.014, 9.934, 4.014], [6.021, 8.514, 4.014], [4.014, 4.257, 4.014], [4.014, 5.676, 6.021], [2.007, 1.419, 6.021], [4.014, 0.0, 6.021], [2.007, 7.095, 6.021], [0.0, 5.676, 6.021], [6.021, 1.419, 6.021], [0.0, 0.0, 6.021], [6.021, 7.095, 6.021], [0.008, 4.215, 7.974], [4.023, 4.207, 7.992], [4.017, 9.993, 8.06], [8.01, 9.965, 8.063], [2.012, 8.574, 7.991], [6.004, 8.551, 8.007], [2.008, 2.795, 8.061], [6.034, 2.796, 8.07], [0.015, 5.739, 9.869], [4.0, 5.677, 9.936], [2.033, 7.109, 9.924], [6.015, 7.092, 9.967], [4.043, 11.373, 10.125], [8.009, 11.303, 10.156], [1.979, 1.361, 10.105], [6.041, 1.441, 10.167], [8.001, 4.415, 11.86], [3.872, 4.229, 11.889], [2.078, 8.464, 11.947], [1.854, 2.885, 12.018], [4.088, 9.9, 12.08], [6.002, 3.056, 12.063], [6.032, 8.426, 12.018], [0.062, 9.852, 12.17], [7.966, 5.73, 13.942], [3.637, 5.535, 13.918], [5.765, 6.865, 13.983], [1.898, 7.229, 14.042], [1.56, 2.409, 14.478], [4.17, 10.216, 14.548], [6.241, 2.733, 14.541], [0.826, 10.368, 14.544], [3.927, 2.693, 15.41], [6.538, 10.374, 15.483], [5.182, 4.88, 16.097], [7.772, 1.177, 16.142], [0.04, 4.138, 16.131], [2.483, 8.752, 16.157], [5.407, 8.189, 16.169], [2.691, 0.526, 16.195], [7.978, 8.422, 16.72], [2.553, 4.706, 16.708], [5.234, 0.776, 16.739], [6.885, 6.273, 17.359], [3.723, 6.752, 17.409], [1.038, 10.529, 17.512], [4.118, 10.09, 17.547], [6.404, 2.928, 17.568], [1.432, 2.476, 17.564], [3.919, 2.735, 18.124], [6.595, 10.28, 18.215], [1.272, 6.517, 18.176], [2.362, 8.77, 18.836], [5.05, 4.998, 18.764], [7.709, 1.166, 18.836], [5.513, 8.008, 18.795], [0.147, 4.278, 18.817], [2.813, 0.484, 18.84], [5.261, 0.842, 19.476], [7.948, 8.395, 19.466], [2.601, 4.612, 19.43], [4.148, 9.974, 20.275], [6.824, 6.18, 20.251], [1.467, 2.406, 20.279], [1.034, 10.613, 20.286], [3.714, 6.818, 20.252], [6.395, 3.048, 20.267], [6.603, 10.29, 21.001], [1.256, 6.506, 20.987], [3.931, 2.731, 20.995], [2.783, 0.559, 21.692], [5.46, 8.117, 21.684], [0.111, 4.34, 21.695], [2.404, 8.671, 21.69], [5.078, 4.891, 21.685], [7.751, 1.111, 21.696], [5.267, 0.834, 22.33], [7.946, 8.399, 22.325], [2.593, 4.616, 22.332], [1.008, 10.653, 22.995], [3.684, 6.859, 22.995], [6.362, 3.081, 23.001], [4.178, 9.934, 22.99], [6.852, 6.146, 22.989], [1.503, 2.372, 23.007], [3.935, 2.726, 23.654], [6.607, 10.297, 23.655], [1.26, 6.509, 23.658], [2.808, 0.511, 24.422], [5.474, 8.073, 24.424], [0.132, 4.301, 24.44], [7.731, 1.168, 24.429], [2.389, 8.721, 24.413], [5.067, 4.929, 24.445], [5.268, 0.851, 25.161], [7.938, 8.398, 25.078], [2.606, 4.603, 25.187], [1.449, 2.44, 25.888], [4.118, 9.996, 25.858], [6.775, 6.215, 25.907], [1.069, 10.579, 25.863], [3.769, 6.77, 25.896], [6.424, 3.033, 25.906]]}}], "notes_on_the_results": {"notes": ["the search could add or remove atoms at the chemical potentials given, as if from a reservoir, and the interface energy includes what that gained; had the two crystals been their only source, with pure elements left over, the same cells would give 1.87 J/m², or less if those elements reacted in turn"]}, "run_times": ["structure search with the learned potential PET-MAD, 3 runs (140 to 224 atoms): 687 to 1,287 s each on 16 vCPUs (AMD EPYC).", "r²SCAN relaxation in our DFT code (213 atoms): 426 s on 16 vCPUs (AMD EPYC).", "r²SCAN single point in our DFT code (213 atoms): 166 s on 60 vCPUs (AMD EPYC)."]}